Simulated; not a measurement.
{"formula": "Sr4Hf3SnO12", "space_group": "P-1", "property": "point defect", "of": {"defect": "Sb on Sn's site"}, "method": {"name": "DD-RSH-CAM supercell at one k-point, with the atoms held where r²SCAN left them after a search in PBEsol, and corrected for its size", "program": "VASP 6.6.1, with our DFT code for the band gap and the permittivities, and pydefect 0.10.1 for the correction", "known_error": "Seventeen donors' levels were 0.19 eV from measured ones on average, but the six deeper than 0.1 eV were 0.4 off and the worst 1.7."}, "notes": ["Charges from +1 to −1 were calculated, in a supercell of 80 atoms whose images lie 11.5 Å apart. There, at one mean-value k-point, away from Γ, VASP relaxed ten defect structures with PBEsol, and then, with r²SCAN, the best at each charge that the defect held. A relaxation stops, often at its first step in the second functional, once it is predicted to gain under 4 meV more in the first or 8 meV in the second, and that gain is counted. One that runs out of steps may have up to 50 meV left. The size correction (after Kumagai and Oba) uses a static permittivity of 23 to 28 by axis.", "VASP then ran DD-RSH-CAM on three of the defect's structures and on the perfect cell, with the atoms held. Those are the states that were stable in r²SCAN or might become so, and the hybrid hasn't tested any other charge. The valence-band top is the perfect cell's highest level, moved by r²SCAN's step from its k-point to the true top, and the gap of 7.3 eV is DD-RSH-CAM's by our DFT code. These values leave out spin–orbit coupling, which hardly changes the ground state's gap. DD-RSH-CAM's share of exact exchange falls from 100% at short range to 25% at long range, which is the inverse of the crystal's electronic permittivity, and is half way between at 0.3 Å. Where a band edge is made of d levels whose shell isn't full, DD-RSH-CAM's gap can be far too wide: by 1 to 3 eV in the monoxides from MnO to NiO (Liu et al., 2020, J. Phys.: Condens. Matter 32, 015502). In our tests it is 0.7 eV too wide in TiO₂, whose shell is empty, and in LiCoO₂, whose cobalt has no moment, it is 6.5 eV where HSE06 gives 4.2.", "Only the nearest neighbours are listed, so longer bonds may be left out.", "The remaining notes are on the crystal's structure and ground state.", "The gap in r²SCAN is typically 20 to 30% too narrow, by our tests."], "values": {"host_band_gap_eV": 7.27, "stable_charges": [1, -1], "transition_levels": [{"charges": "+1/-1", "above_valence_band_eV": 5.42, "below_conduction_band_eV": 1.85}]}, "structure": {"cell": {"a": 5.757, "b": 5.779, "c": 8.146, "alpha": 90.03, "beta": 90.02, "gamma": 90.03}, "sites": [["Sr", "2i", 0.0061, 0.5249, 0.2511], ["Sr", "2i", 0.4955, 0.0256, 0.2514], ["Hf", "1a", 0, 0, 0], ["Hf", "1b", 0, 0, 0.5], ["Hf", "1e", 0.5, 0.5, 0], ["Sn", "1h", 0.5, 0.5, 0.5], ["O", "2i", 0.0668, 0.0145, 0.7498], ["O", "2i", 0.215, 0.285, 0.035], ["O", "2i", 0.2227, 0.2787, 0.4638], ["O", "2i", 0.2792, 0.7775, 0.4647], ["O", "2i", 0.2851, 0.7848, 0.0346], ["O", "2i", 0.4323, 0.5134, 0.749]], "relaxed_in": "r²SCAN", "starting_structure": "a guess, made by putting other elements into another crystal's structure, and relaxing or resizing it with learned potentials"}, "ground_state": {"method": "r²SCAN", "program": "our DFT code", "energy_above_hull_meV_per_atom": 0, "magnetic_order": "none"}, "notes_on_the_results": {"notes": ["As the Fermi level rises through the gap, the defect's charge goes from +1 to −1. (+1/−1) lies 5.42 eV above the valence-band top and 1.85 eV below the conduction-band bottom. It takes more than one electron at once (negative U), and there the charge 0 lies 0.45 eV higher.", "Counting from the valence-band top, the study from r²SCAN's energies, in HSE06's gap of 5.9 eV, has (+1/−1) at 4.32 eV. That puts (+1/−1) 1.61 eV below HSE06's conduction-band bottom.", "At a charge of +1, it has 6 O at 2.00 Å, where Sn had 6 O at 2.07 Å. At a charge of −1, it has 6 O at 2.19 to 2.25 Å, where Sn had 6 O at 2.07 Å."]}, "run_times": {"this_property": ["Our DFT code, r²SCAN DFPT permittivity and Born charges with their ground state (20 atoms, 36 k-points, further k-points of its own for the field's response): 21 s on 16 vCPUs (AMD EPYC).", "Our DFT code, RPA@r²SCAN dielectric matrix at one q-point with its ground state (20 atoms, 2 k-points, 1,131 empty bands, 150 eV screening cutoff): 25 s on 16 vCPUs (AMD EPYC).", "Our DFT code, DD-RSH-CAM single point (20 atoms, 24 k-points): 3.4 min on 16 vCPUs (Intel Xeon).", "Our DFT code, DD-RSH-CAM's screened stand-in single point with band energies (20 atoms, 24 k-points, bands at 2 k-points): 3.5 min on 16 vCPUs (Intel Xeon).", "Our DFT code, r²SCAN single point (20 atoms, 36 k-points): 15 s on 4 vCPUs (Intel Xeon).", "Our DFT code, HSE06 single point with band energies (20 atoms, 24 k-points, bands at 2 k-points): 1.9 min on 16 vCPUs (AMD EPYC).", "Our DFT code, r²SCAN single point with band energies (20 atoms, 64 k-points, bands at 4 k-points): 11 s on 16 vCPUs (AMD EPYC).", "Our DFT code, r²SCAN DFPT Γ-point phonons, permittivity and Born charges with their ground state (20 atoms, 36 k-points, further k-points of its own for the field's response): 65 s on 16 vCPUs (AMD EPYC).", "pydefect, finite-size charge corrections, 11 runs: 2 to 3 s each on 4 vCPUs (AMD EPYC), summing to 25 s.", "Its runs, timed or not, include those on the perfect crystal, and the semilocal search for the defect's structures."]}}